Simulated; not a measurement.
{"formula": "CeU2O7", "space_group": "C2/m", "property": "refractive index and optical absorption", "method": {"name": "r²SCAN+U by independent particles, moved to HSE06's gap, without excitons, local fields, phonons or spin–orbit coupling", "program": "dft", "known_error": "We have no test on magnets, and in our tests on 54 other crystals with direct gaps over 1.2 eV, it missed the refractive index measured below the gap by 3% on average."}, "notes": ["Spin–orbit coupling, which is left out, splits a partly filled f shell, and may change the gap and this spectrum markedly.", "The onsets share the error of HSE06's gap. We have no test on such magnets, and in our tests on four magnetic dioxides of actinides HSE06 missed the measured gap by 0.3 eV on average.", "The remaining notes are on the crystal's structure and ground state.", "The ground state's moments on uranium are the spins alone, without the orbital moments that spin–orbit coupling brings. The real moments on uranium, and their order, may be quite different, or they may vanish.", "An order of f orbitals can distort a crystal far more here than it really does.", "The ground state's two gaps alone don't show whether spin–orbit coupling has inverted the bands.", "In our tests on UO₂, CeO₂ and CeF₃, the gap in r²SCAN+U was about 1 to 3 eV too narrow (against the measured gaps in Chen and Kaltsoyannis, J. Phys. Chem. C 126, 11426, 2022; Lukens et al., Chemical Science, 2023; and Itoh et al., Journal of Luminescence, 2009).", "With spin–orbit coupling a gap in r²SCAN+U is usually too narrow, unless the bands are inverted, so it needn't be nearer the real one than the gap without.", "r²SCAN+U can choose the wrong magnetic order, or give one to a crystal that really has none."], "values": {"refractive_index_at_long_wavelengths": 2.41, "electronic_permittivity": 5.8, "refractive_index_at_589_nm": 2.96, "refractive_index_at_589_nm_by_polarisation": {"at 32° from a": 2.71, "at 32° from b": 2.74, "nearly perpendicular to the ab plane": 3.37}, "birefringence_at_long_wavelengths": 0.202, "birefringence_at_589_nm": 0.664, "abbe_number": null, "onset_of_direct_absorption_at_1_per_μm_eV": 2.03, "onset_above_band_gap_eV": 0.26, "onset_of_direct_absorption_at_10_per_μm_eV": 2.14, "direct_absorption_at_589_nm_per_μm": 5.4, "efficiency_of_an_ideal_solar_cell_0.5_μm_thick_by_direct_absorption_percent": 18.3}, "structure": {"cell": {"a": 6.521, "b": 3.995, "c": 10.594, "beta": 103.73}, "sites": [["Ce", "2a", 0, 0, 0], ["U", "4i", 0.4407, 0, 0.2994], ["O", "2d", 0, 0.5, 0.5], ["O", "4i", 0.0802, 0, 0.2221], ["O", "4i", 0.2205, 0, 0.6672], ["O", "4i", 0.3638, 0, 0.0785]], "relaxed_in": "r²SCAN+U (U = 1 eV on Ce and 1 eV on uranium)", "starting_structure": "a calculated one from the Alexandria database"}, "ground_state": {"method": "r²SCAN+U", "program": "dft", "energy_above_hull_meV_per_atom": 62, "magnetic_order": "antiferromagnetic"}, "notes_on_the_results": {"notes": ["Every transition is moved up by 1.31 eV, which makes the least direct gap 1.77 eV, as in HSE06. That is also its band gap.", "The transition across r²SCAN+U's least direct gap is forbidden or nearly so: its Kane energy 2|p|²/m is under 0.01 eV. No transition at that point up to 3.0 eV higher has a mean Kane energy of 1 eV.", "The polarisations' onsets lie close together: their spread, from where one reaches 1 per μm to where all do, is 0.07 eV.", "Up to 9 eV, the mean ε₂, smoothed by 0.1 eV, has peaks of 2.1 at 2.2 eV and 5.7 at 5.4 eV.", "Light of 589 nm lies above the direct gap, so the index there is the real part of a complex one, which we haven't tested and which can change fast with the wavelength. The mean index doesn't rise from 656 nm to 486, where it is 2.63 and 2.38, so it has no Abbe number.", "Sunlight (AM1.5G) offers 20.5 mA/cm² above the band gap of 1.77 eV, of which a film 500 nm thick on a mirror, with no reflection at its front, absorbs 13.6. With only the radiative loss of a perfect absorber with that gap, a film's efficiency would be 18.3%. That is as uncertain as the absorption near the edge.", "The shift exceeds the gap that it corrects, so the strength of the absorption near the edge is uncertain. Where that absorption is strong, the index is uncertain too, even at long wavelengths. In a magnet one shift for all transitions is crude, and those within an ion's own shell, which colour many such crystals, are missing. With uranium, spin–orbit coupling could lower the edge by anything from almost nothing to about 1.2 eV, and no value from this spectrum is corrected for that. If p, d or f levels of uranium form a band edge, spin–orbit coupling mixes them, which can brighten a weak or forbidden transition, though not one that parity forbids. r²SCAN+U misplaces the f levels of Ce and uranium, so the transitions from or to them are unreliable.", "The remaining notes are on the crystal's structure and ground state.", "The crystal's relaxation began in space group R-3m with 10 atoms in the primitive cell, and didn't keep that symmetry."]}, "run_times": {"this_property": ["HSE06 single point with band energies, 2 runs (20 atoms, 30 k-points, bands at 6 k-points, spin-polarised): 7.0 to 20 min each on 16 vCPUs (Intel Xeon).", "PBEsol+U single point, 2 runs (20 atoms, 12 k-points, spin-polarised): 35 to 89 s each on 4 vCPUs (Intel Xeon).", "PBEsol+U search for the lowest filling of the orbitals (20 atoms, 12 k-points, spin-polarised, light settings): 3.5 min on 4 vCPUs (Intel Xeon).", "r²SCAN+U single point with independent-particle optics, 2 runs (20 atoms, 392 k-points, spin-polarised): 4.8 min (1 k-point for the optics, 96 empty bands) and 67 min (131 empty bands, k·p interpolation between the k-points) on 16 vCPUs (Intel Xeon).", "Together these used 27 vCPU-hours."]}}